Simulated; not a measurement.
{"property": "capture of carriers at a defect's level", "host": "wurtzite GaN", "formula": "GaN", "space_group": "P6_3mc", "defect": "a vacancy of N", "symbol": "v_N", "level": "(+2/+1)", "series": ["Capture at the levels of v_N in wurtzite GaN", "Capture at the (+2/+1) level of v_N in wurtzite GaN, alone and with a neighbouring defect", "Capture at the (+2/+1) level of defects on a site of N in wurtzite GaN", "Capture at the (+2/+1) level of a vacancy on an anion's site, in several hosts"], "method": "Every value is calculated by DFT, and not measured, in our plane-wave PAW DFT code. Each is under its method's name: the screened hybrid HSE06; DD-r²SCAN, which is r²SCAN with a share of 1/ε∞ = 0.184 of unscreened exact exchange; the middle-range hybrid HISS; or plain r²SCAN, whose gap is too narrow. The cell has 156 sites, on r²SCAN's lattice, with one mean-value k-point and smooth cutoffs centred on 480 eV (HSE06 and HISS) and 510 eV (DD-r²SCAN and r²SCAN). Each charge's start came from a search of many sites, shapes and spins in r²SCAN and HSE06, on an earlier build. HSE06 relaxed those starts. To find two states that a downhill path joins, one charge's structure is then given the other charge and relaxed. Each method relaxed both states at those spins, and followed each along the line through the minima, with closed shells kept unpolarised. Lower electronic states were searched for at both minima's structures, and not at the other points. The points take a looser SCF tolerance than the default, which moved a test's energy by under 0.2 meV. Where the carrier leaves its orbital on the defect, the difference of the two curves is extended as a straight line. Levels have Kumagai and Oba's correction (Phys. Rev. B 89, 195205), and count from that method's own band edges. The ions beyond the cell are added, as a second vibration that a point charge displaces, to the relaxation energies, Huang–Rhys factors, light, barriers and cross-sections. Cross-sections follow Alkauskas, Yan and Van de Walle (Phys. Rev. B 90, 075202), on each method's anharmonic curves. All take HSE06's electron–phonon coupling with the bands within 26 meV of the edge, uncorrected for the cell's charge, and a point charge's Sommerfeld factor at HSE06's harmonic mean mass. That analysis is by our own code. There is no spin–orbit coupling, dispersion term, vibrational entropy or narrowing of the gap by vibrations.", "lab_check": {"result": "This kind missed most of the marks that were set before it was compared with measurements. Only its levels passed. The figures are HSE06's, mostly for Si, Ge and GaN, and no gate oxide or silicon nitride was checked.", "levels": "Passed in HSE06 and DD-r²SCAN, and missed in the other two. 55 of 57 were found, and missed by 0.13 eV on average (10% of the gap), and by up to 0.67. DD-r²SCAN's missed by 0.13, HISS's by 0.18 and r²SCAN's by 0.28. Differences within a host missed by 0.14 eV, which is 90% of their mean size, though those over 0.2 eV had the right sign in 93% of pairs. The only three in oxides (Ga₂O₃ and ZnO) were all about 0.4 eV too shallow (34 to 71% of their depth). HSE06's gaps of GaN and AlN are 8% too narrow, and the other hybrids' 5 to 16% too wide. Oxides' gaps may be further off.", "relaxation_energies": "Missed. 20 were too large by 0.17 eV on average (53% of the measured mean), as an offset and not a factor, and the other hybrids' were larger still. In GaN about 0.07 eV of that comes from how the measured ones are defined. Changes within a host were good to 28%, and those over 0.1 eV had the right sign in 96% of pairs. Ten phonon energies were 37% too low, largely as they leave out the ions beyond the cell.", "light": "Missed. All 16 energies were too low, by 0.45 eV on average (17%; DD-r²SCAN's missed by 12% and HISS's by 11%) and by up to 1.3 in ZnO, though changes over 0.2 eV within a host all had the right sign. Ten widths in GaN were within 11% on average, but their order was unreliable.", "cross_sections": "Missed badly. 30 of 44 got a value. The 16 that release under three times their relaxation energy were off by a median factor of 10, and by up to 10⁵. The other 14 were off by a median factor of about 6,000, and by up to 10¹⁰ or more, nearly all too low, as were all 7 at attractive centres.", "barriers": "Missed. The cross-sections' own had a value for only 11, which missed by 0.02 eV on average, or as much as their size. Of the 16 classical barriers on the curves, 8 were under 0.1 eV, and the rest were 0.12 to 2.3 eV. So a high barrier or a small cross-section here doesn't show that the real capture is slow."}, "known_error": "A random sample, of 69 levels of 25 defects, was repeated in HSE06 in a cell about twice as large, at one k-point. In gaps over 2 eV the levels moved by 0.3% of the gap on average, the relaxation energies by 1.5% of their mean and the barriers by 5% of theirs. In narrower gaps those were 1.3%, 7% and 27%, the last mostly in a few cases. Cross-sections typically moved under twofold, but at worst by over 10⁵ (in Ge). By the later, fuller set of those repeats, about one in nine distances between the minima, and one in seven Huang–Rhys factors, moved by 10% or more. Searching 26 crossings in all coordinates changed their barriers by about 20% of their mean, and lowered 5 by over 0.1 eV. In a small cell, VASP's HSE06 repeated 172 sums of the two relaxation energies to 0.3% of their mean in the wider gaps, and to 0.5% in the narrower. In one more it ended in another electronic state, and was 55% higher. A barrier that rests on an extended curve is rough. Searching 61 defects again, with three times the random moves, found a lower state at 7 of their 183 stable charges (4%).", "definitions": "Q is the mass-weighted distance along the straight line from the higher charge's minimum (x = 0) to the lower's (x = 1). A charge's relaxation energy is its energy at the other's structure above its own minimum. Its phonon energy is from the cell's curvature along Q about that minimum, and its Huang–Rhys factor counts the phonons in its relaxation. A barrier on the curves is the least classical energy at which the two states meet, with the carrier at its band's edge. Tunnelling or a crossing off the line can make a real activation energy far lower, and a repulsive centre's field adds to it. Marcus's is (released − λ)²/4λ, for the mean relaxation energy λ, where the two are within twofold. A capture is inverted if it releases more than the final charge's relaxation energy. Light's energies are vertical ones, between the level and that band's edge. They're given where they lie in the gap and both charges keep the carrier on the defect, and don't show that it glows. A width is at half height, for a Gaussian. It takes one vibration along the line for all those in the cell, and so is narrower than they would give wherever soft and stiff ones both take part. A cross-section is for direct capture by many phonons alone, into one final structure, and is the coefficient over √(3kT/m), with the density-of-states mass. It leaves out capture through excited or hydrogen-like states, other vibrations, Auger capture and light, so a real one can be far larger. The carrier is taken to be in its band, though many oxides trap holes by themselves. A host's atom between the sites, with an empty site beside it, has sometimes just swung aside by about 1 Å, with its bonds whole. A small v is a vacancy.", "notes_with_values_in_HSE06_unless_they_name_another_method": ["Some of these results are doubtful; see the notes after them."], "band_gap_eV": {"HSE06": 3.21, "DD-r²SCAN": 3.69, "HISS": 4.06, "r²SCAN": 2.36}, "level_above_valence_band_eV": {"HSE06": 0.4, "DD-r²SCAN": 0.68, "HISS": 0.87, "r²SCAN": -0.13}, "distance_between_the_minima_u½Å": {"HSE06": 3.5, "DD-r²SCAN": 3.5, "HISS": 3.56, "r²SCAN": 3.35}, "longest_move_of_an_atom_Å": {"HSE06": 0.22, "DD-r²SCAN": 0.22, "HISS": 0.22, "r²SCAN": 0.21}, "part_of_each_relaxation_energy_from_ions_beyond_the_cell_eV": 0.14, "states": [{"charge": 2, "net_spin_μB": 1, "structure_in_HSE06": "A 4-fold site of N is empty.", "relaxation_is_a_rough_one_from_an_extended_curve_in": "r²SCAN", "relaxation_energy_eV": {"HSE06": 0.81, "DD-r²SCAN": 0.84, "HISS": 0.93, "r²SCAN": 0.68}, "phonon_energy_meV": {"HSE06": 21, "DD-r²SCAN": 22, "HISS": 23, "r²SCAN": 20}, "Huang_Rhys_factor": {"HSE06": 33.0, "DD-r²SCAN": 34.0, "HISS": 37.0, "r²SCAN": 28.0}}, {"charge": 1, "net_spin_μB": 0, "structure_in_HSE06": "A 4-fold site of N is empty.", "relaxation_energy_eV": {"HSE06": 0.93, "DD-r²SCAN": 0.94, "HISS": 1.01, "r²SCAN": 0.84}, "phonon_energy_meV": {"HSE06": 24, "DD-r²SCAN": 24, "HISS": 25, "r²SCAN": 24}, "Huang_Rhys_factor": {"HSE06": 34.0, "DD-r²SCAN": 34.0, "HISS": 36.0, "r²SCAN": 31.0}}], "electron_capture": {"reaction": "v_N(+2) + e⁻ → v_N(+1)", "centre": "attractive", "energy_released_eV": {"HSE06": 2.81, "DD-r²SCAN": 3.01, "HISS": 3.19, "r²SCAN": 2.49}, "barrier_rests_on_an_extended_curve_in": "HSE06 and r²SCAN", "Marcus's_barrier_eV": {"HSE06": 1.09, "DD-r²SCAN": 1.26, "HISS": 1.27, "r²SCAN": 0.99}, "emitted_light_eV": {"HSE06": 1.88, "DD-r²SCAN": 2.07, "HISS": 2.19, "r²SCAN": 1.65}, "its_width_at_0_K_eV": {"HSE06": 0.41, "DD-r²SCAN": 0.42, "HISS": 0.43, "r²SCAN": 0.4}, "doubts_on_the_cross_section": "In HSE06 the capture releases over three times its relaxation energy, where one vibration gives far too little, and other routes usually take over. An attractive centre often captures much faster through its hydrogen-like states.", "direct_multiphonon_cross_section_at_300_K_cm²": {"HSE06": 1.8e-22, "DD-r²SCAN": 3.4e-24, "HISS": "under 1e-24", "r²SCAN": 1e-20}, "in_HSE06": {"coupling_eV_per_u½Å": 0.068, "coupling_taken_at": "v_N(+1)", "Sommerfeld_factor_at_300_K": 15.0, "coefficient_at_300_K_cm³_per_s": 4.7e-15, "cross_section_cm²": {"150 K": 2.1e-24, "450 K": 8.3e-21}, "its_activation_energy_near_300_K_eV": 0.22}}, "hole_capture": {"reaction": "v_N(+1) + h⁺ → v_N(+2)", "centre": "repulsive", "energy_released_eV": {"HSE06": 0.4, "DD-r²SCAN": 0.68, "HISS": 0.87, "r²SCAN": -0.13}, "barrier_on_the_curves_eV": {"HSE06": 0.06, "DD-r²SCAN": 0.01, "HISS": 0.0}, "Marcus's_barrier_eV": {"HSE06": 0.06, "DD-r²SCAN": 0.01, "HISS": 0.0, "r²SCAN": 0.26}, "absorbed_light_that_frees_the_carrier_eV": {"HSE06": 1.33, "DD-r²SCAN": 1.62, "HISS": 1.87, "r²SCAN": 0.71}, "doubts_on_the_cross_section": "With the coupling at v_N(+1) instead, HSE06 gives 1.6e-18 cm².", "direct_multiphonon_cross_section_at_300_K_cm²": {"HSE06": 5.2e-20, "DD-r²SCAN": 4e-19, "HISS": 5.3e-19, "r²SCAN": 6.4e-24}, "its_range_among_the_hybrids_in_decades": 1.0, "in_HSE06": {"coupling_eV_per_u½Å": 0.0017, "coupling_taken_at": "v_N(+2)", "Sommerfeld_factor_at_300_K": 0.0056, "coefficient_at_300_K_cm³_per_s": 5.2e-13, "cross_section_cm²": {"150 K": 4.6e-21, "450 K": 1.5e-19}, "its_activation_energy_near_300_K_eV": 0.08}}, "agreement_between_methods": {"the_level_lies": {"in the gap's lower half": "HSE06, DD-r²SCAN and HISS", "outside the gap": "r²SCAN"}, "the_lower_barrier_on_the_curves_is": {"the hole's": "HSE06, DD-r²SCAN, HISS and r²SCAN"}, "the_electron's_capture_is": {"inverted": "HSE06, DD-r²SCAN, HISS and r²SCAN"}, "the_hole's_capture_is": {"not inverted": "HSE06, DD-r²SCAN, HISS and r²SCAN"}, "range_of_λ_among_the_hybrids_as_percent_of_its_mean": 11}, "atoms_in_HSE06": {"orbital_that_takes_the_carrier": "By Löwdin's projections at x = 0.5 and one k-point, which can make like atoms differ, it has 14% on Ga3 (mostly p), 14% on Ga2 (mostly p), 14% on Ga1 (mostly p) and 11% on Ga4 (mostly p), and 7% on the half of the atoms that is furthest from the defect.", "bonds_and_near_distances_that_change_most_Å_from_+2_to_+1": ["Ga4–Ga2 3.582 → 3.246", "Ga4–Ga3 3.582 → 3.245", "Ga4–Ga1 3.583 → 3.248", "Ga3–N2 1.898 → 1.935", "Ga2–N3 1.898 → 1.935", "N1–Ga1 1.891 → 1.928", "N4–Ga2 1.891 → 1.927", "Ga1–N5 1.898 → 1.935", "Ga3–N6 1.891 → 1.928"], "shortest_distances_between_a_vacancy's_neighbours_Å": ["Ga–Ga 3.52 → 3.21 (3.18 in the perfect crystal)", "Ga–Ga 3.52 → 3.21 (3.18 in the perfect crystal)", "Ga–Ga 3.52 → 3.21 (3.18 in the perfect crystal)", "Ga–Ga 3.58 → 3.25 (3.18 in the perfect crystal)", "Ga–Ga 3.58 → 3.25 (3.18 in the perfect crystal)", "Ga–Ga 3.58 → 3.25 (3.18 in the perfect crystal)"], "columns": "atom | place at x = 0, in Å from the defect's middle | move to x = 1, in Å | moments at x = 0 and 1, in μB", "nearest_atoms": ["Ga1 | 0.00 2.03 0.71 | 0.00 -0.18 -0.06 | 0.15 0.00", "Ga2 | 1.76 -1.02 0.71 | -0.16 0.09 -0.06 | 0.15 0.00", "Ga3 | -1.76 -1.02 0.71 | 0.16 0.09 -0.06 | 0.15 0.00", "Ga4 | 0.00 0.00 -2.24 | 0.00 0.00 0.22 | 0.11 0.00", "N1 | 1.60 2.75 -0.01 | -0.01 -0.01 0.00 | 0.03 0.00", "N2 | -1.59 -0.92 2.60 | 0.01 0.01 -0.01 | 0.03 0.00", "N3 | 1.59 -0.92 2.60 | -0.01 0.01 -0.01 | 0.03 0.00", "N4 | 3.18 0.01 -0.01 | -0.02 0.00 0.00 | 0.02 0.00", "N5 | 0.00 1.84 2.60 | 0.00 -0.01 -0.01 | 0.03 0.00", "N6 | -3.18 0.01 -0.01 | 0.02 0.00 0.00 | 0.02 0.00"]}, "curves_in_HSE06": {"columns": "x | Q in u½Å | the cell's energy in eV above its own minimum, of v_N(+2) | of v_N(+1). Brackets mark a point that the curve leaves out, as one charge's electrons are changing their state there or before it, and a dash one that wasn't obtained.", "points": ["-2.08 | -7.27 | 2.573 | (5.480)", "-1.50 | -5.23 | 1.386 | (4.066)", "-0.96 | -3.36 | 0.590 | 2.720", "-0.46 | -1.59 | 0.136 | 1.589", "0.00 | 0.00 | 0.000 | 0.786", "0.25 | 0.87 | 0.041 | 0.453", "0.50 | 1.75 | 0.167 | 0.206", "0.75 | 2.62 | 0.376 | 0.053", "1.00 | 3.50 | 0.665 | 0.000", "1.41 | 4.93 | (1.067) | 0.151", "1.81 | 6.33 | – | 0.614", "2.21 | 7.72 | – | 1.416", "2.61 | 9.13 | – | 2.621"]}, "host_crystal": {"primitive_cell_Å": ["3.1839 0.0000 0.0000", "-1.5920 2.7574 0.0000", "0.0000 0.0000 5.1846"], "supercell_matrix": [[3, -1, 1], [-2, -3, 2], [1, -2, -2]], "nearest_image_Å": 12.6, "means_over_directions_in_r²SCAN": {"optical_permittivity": 5.43, "static_permittivity": 9.95, "mean_longitudinal_optical_phonon_meV": 91}, "masses_of_one_band_and_valley_in_HSE06": {"electron": {"density_of_states": 0.2, "harmonic_mean": 0.2}, "hole": {"density_of_states": 1.4, "harmonic_mean": 0.51}}}, "notes_on_the_results": {"notes_with_values_in_HSE06_unless_they_name_another_method": ["v_N(+2) is never the lowest charge (a negative U), by at least 0.04 eV: +3 and +1 are equal at 0.45 eV from the valence band's edge.", "In r²SCAN the level lies outside the gap, so one of the two charges would give up its carrier to a band."]}, "run_times": ["HSE06 relaxation and search for lower electronic states in our DFT code (155 atoms): 24 s on one H100.", "HSE06 relaxation and search for lower electronic states in our DFT code, 2 runs (155 atoms): 18 to 25 s each on one H200.", "HSE06 in our DFT code: both charges' relaxations, the points of both curves, and the searches for lower electronic states (155 atoms): 127 s on one H200.", "HSE06 relaxation of the perfect supercell, and band edges in the primitive cell, in our DFT code (156 atoms): 19 s on one H200.", "HSE06 electron–phonon couplings with the band edges in our DFT code (155 atoms): 104 s on one H200.", "DD-r²SCAN in our DFT code: both charges' relaxations, the points of both curves, and the searches for lower electronic states (155 atoms): 185 s on one H100.", "DD-r²SCAN relaxation of the perfect supercell, and band edges in the primitive cell, in our DFT code (156 atoms): 17 s on one H200.", "HISS in our DFT code: both charges' relaxations, the points of both curves, and the searches for lower electronic states (155 atoms): 185 s on one H200.", "HISS relaxation of the perfect supercell, and band edges in the primitive cell, in our DFT code (156 atoms): 28 s on one H200.", "r²SCAN in our DFT code: both charges' relaxations, the points of both curves, and the searches for lower electronic states (155 atoms): 369 s on 32 vCPUs (AMD EPYC).", "r²SCAN relaxation of the perfect supercell, and band edges in the primitive cell, in our DFT code (156 atoms): 12 s on one H200."]}